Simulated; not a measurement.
{"formula": "La2Au6Zn", "space_group": "P-3m1", "property": "plasma frequency and Fermi velocity", "method": {"name": "r²SCAN", "program": "The DFT code and BoltzTraP2 26.3.1", "known_error": "In our tests on 28 metals, its plasma frequencies missed the measured ones by 13% in the median and were mostly too high, most of all in the magnets Fe and FeSn, at 1.7 and 2.6 times the measured."}, "notes": ["BoltzTraP2 interpolated the bands from 967 irreducible k-points. The sums over the Fermi surface are at 300 K, without spin–orbit coupling. The plasma frequency is Drude's, unscreened. All electrons are taken to have one mean free path λ, which isn't calculated. Correlations that make electrons heavier are left out."], "values": {"plasma_frequency_eV": 4.72, "rms_fermi_velocity_1e5_m_per_s": 6.75, "resistivity_times_mean_free_path_1e-16_ohm_m2": 15.9, "lowest_plasma_frequency_eV": 4.65, "highest_plasma_frequency_eV": 4.76, "resistivity_times_mean_free_path_along_best_axis_1e-16_ohm_m2": 15.8, "resistivity_times_mean_free_path_along_worst_axis_1e-16_ohm_m2": 16.0}, "structure": {"cell": {"a": 6.36, "c": 5.563}, "sites": [["La", "2d", "1/3", "2/3", 0.1766], ["Au", "6i", 0.1793, 0.8207, 0.6907], ["Zn", "1a", 0, 0, 0]], "relaxed_in": "r²SCAN", "starting_structure": "a calculated one from the Alexandria database"}, "ground_state": {"method": "r²SCAN", "program": "dft", "energy_above_hull_meV_per_atom": 56, "magnetic_order": "none"}, "notes_on_the_results": {"notes": ["The plasma frequency is 4.76 eV in the ab plane and 4.65 along c, with a root mean square of 4.72. On their own k-mesh, these sums have 0.41 states per eV and atom at the Fermi level.", "The resistivity times λ is 15.8 × 10⁻¹⁶ Ω m² in the ab plane and 16.0 along c, with a harmonic mean of 15.9."]}, "run_times": {"this_property": ["r²SCAN single point with band energies (9 atoms, 252 k-points, bands at 62 k-points): 22 s on 4 vCPUs (Intel Xeon).", "r²SCAN single point with band energies, 6 runs (9 atoms, 252 k-points): from 11 s (bands at 142 k-points) to 24 s (bands at 967 k-points) on 16 vCPUs (AMD EPYC), summing to 1.7 min.", "BoltzTraP2, band interpolation and Boltzmann transport, 4 runs (9 atoms, 5 bands): from 6 s (62 irreducible k-points) to 11 s (967 irreducible k-points) on 4 vCPUs (Intel Xeon), summing to 35 s.", "Together these used 31 vCPU-minutes."]}}